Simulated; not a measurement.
{"material": "amorphous Al₅₉Ti₃₂Hf₉ oxide", "family": "amorphous high-κ oxides", "design": {"base": "Al", "second": "Ti", "second_percent": 32, "third": "Hf", "third_percent": 9, "fourth": null, "fourth_percent": 0, "nitrogen": 0}, "nominal_atomic_percent": {"Al": 21.81, "Hf": 3.33, "O": 63.03, "Ti": 11.83}, "method": "One cell of this glass, which learned potentials quenched from the melt and DFT then relaxed. One cell's values scatter about the glass's. Springs kept the hot anions from pairing. So fast a quench leaves more disorder than a real glass has, and the composition may really crystallise or unmix. VASP then calculated the cells in r²SCAN+rVV10 at one k-point, without spin. A cell counts as relaxed if no force is over 0.15 eV/Å. A learned potential proposes how the ions follow a strain or a field, and directions in which it slides are pinned. That can leave one cell's modulus a fifth too high. The moduli are Voigt's averages, an upper bound. Neighbours are counted within 1.32 times the cation's usual distance to its three nearest anions, and their means are over the cations. The mean bond length averages each kind of bond's median. The formation energy is from the elements' crystals and molecules, whose runs had their own cutoff and k-meshes, with no correction. The electrons' responses are plain r²SCAN's. The spectrum is of independent electrons on a finer mesh, with the empty bands raised by HSE06's shift. Tauc's line is fitted where α is 30,000 to 200,000 per cm, and no gap is given where it ends well below the cells' lowest transitions. The index is at 633 nm, from ε∞ in a finite field, with that spectrum's dispersion.", "check_against_measurements": {"summary": "Against measurements on dense films and bulk glasses of oxides and oxynitrides, this method's mean error, and its root-mean-square error in a change, were: density 1% low and 5% (45 cases); Young's modulus 18% low and 21% (29 cases); index 1% high and 3% (34 cases); dielectric constant κ 3% low and 37% (76 cases); Tauc gap 13% low and 23% (31 cases, and 1 with no value). Over amorphous materials of all sorts, they were 1% high and 2% for 50 bond lengths, and 1% high and 13% for 53 coordination numbers. No formation energy or thermal conductivity was compared.", "properties": {"density": {"bar": "met", "least_change_taken_as_resolved": "12%"}, "Young's modulus": {"bar": "missed, with an error in a change of 21% (23% among films), against a bar of 11% and 64% for predicting no change", "least_change_taken_as_resolved": "26%"}, "refractive index": {"bar": "missed, with an error in a change of 4.1% among films, against a bar of 3.5% and 19% for predicting no change", "least_change_taken_as_resolved": "7%"}, "dielectric constant κ": {"bar": "missed, with an error in a change of 37% (45% among films), against a bar of 15% and 90% for predicting no change", "least_change_taken_as_resolved": "57%"}, "Tauc gap": {"bar": "missed, with an error in a change of 23%, against a bar of 9% and 39% for predicting no change", "least_change_taken_as_resolved": "26%"}, "mean bond length": {"bar": "missed, with an error in a change of 2.7% among films, against a bar of 2% and 22% for predicting no change", "least_change_taken_as_resolved": "4%"}, "mean coordination number": {"bar": "missed, with an error in a change of 13% (15% among films), against a bar of 10% and 69% for predicting no change", "least_change_taken_as_resolved": "17%"}}}, "atoms_in_the_cell": {"Al": 22, "Hf": 3, "O": 63, "Ti": 12}, "density_g_per_cm3": 4.119, "youngs_modulus_gpa": 147.835, "mean_coordination": 5.081, "mean_bond_length_angstrom": 1.895, "formation_energy_ev_per_atom": -3.28, "static_dielectric_constant": 13.593, "refractive_index": 1.972, "tauc_gap_ev": 4.423, "bulk_modulus_gpa": 124.47, "shear_modulus_gpa": 56.77, "electronic_dielectric_constant": 3.753, "hse06_gap_between_levels_at_gamma_ev": 4.317, "failures": [], "structure_from_the_learned_potential": {"cubic_cell_side_angstrom": 10.317, "positions_angstrom": {"Al": [[9.085, 6.59, 9.695], [3.968, 7.437, 3.431], [0.969, 6.178, 4.071], [7.805, 3.968, 0.48], [4.17, 7.643, 0.219], [1.123, 7.825, 8.892], [3.368, 1.094, 7.024], [6.839, 7.963, 0.549], [1.142, 3.957, 2.512], [6.772, 4.057, 6.267], [8.977, 1.887, 2.548], [8.556, 4.744, 3.36], [4.23, 4.335, 4.195], [1.4, 3.585, 6.03], [6.62, 1.731, 7.646], [5.655, 5.072, 1.661], [1.598, 7.182, 1.259], [5.046, 9.945, 8.856], [6.981, 9.044, 3.554], [9.128, 1.389, 5.846], [9.048, 7.528, 2.591], [5.003, 3.901, 9.081]], "Hf": [[3.615, 6.115, 7.018], [9.308, 8.355, 6.396], [6.767, 0.773, 0.793]], "O": [[7.458, 2.188, 5.959], [0.325, 7.297, 5.362], [5.976, 1.072, 9.2], [2.511, 7.912, 10.015], [4.688, 7.009, 8.708], [3.318, 7.608, 1.856], [9.612, 1.147, 4.173], [3.289, 9.933, 5.845], [8.321, 4.506, 7.149], [3.874, 2.979, 10.041], [6.108, 4.317, 0.03], [2.27, 2.539, 3.017], [5.158, 1.039, 6.652], [5.946, 9.157, 7.55], [4.931, 5.945, 3.795], [0.611, 9.607, 9.043], [9.599, 6.094, 3.374], [5.836, 5.617, 6.672], [7.338, 7.184, 9.157], [3.379, 10.213, 8.448], [1.583, 5.7, 2.392], [5.556, 6.73, 1.036], [7.359, 4.691, 2.079], [8.857, 8.952, 3.78], [9.736, 7.468, 8.111], [4.48, 1.05, 3.959], [5.518, 3.393, 4.94], [2.469, 0.872, 0.778], [8.427, 7.253, 0.963], [0.979, 4.437, 4.523], [1.646, 3.662, 0.704], [8.28, 2.115, 8.402], [5.195, 8.612, 3.946], [2.542, 7.206, 4.452], [3.208, 4.662, 5.674], [5.894, 3.337, 7.719], [0.486, 6.709, 10.19], [2.491, 2.091, 8.25], [0.318, 1.81, 9.34], [4.368, 4.001, 2.385], [6.728, 10.156, 4.953], [8.091, 2.284, 0.864], [1.049, 4.322, 7.784], [4.716, 7.604, 6.099], [0.606, 9.644, 6.129], [2.463, 2.081, 5.749], [5.356, 8.999, 10.282], [7.443, 7.6, 6.097], [5.016, 1.41, 1.449], [3.526, 4.804, 8.576], [7.496, 4.957, 4.776], [8.783, 0.023, 7.045], [10.196, 2.625, 6.468], [2.132, 7.508, 7.33], [6.981, 9.352, 1.832], [0.412, 8.204, 2.222], [8.138, 10.011, 9.886], [8.95, 4.745, 9.721], [1.806, 9.939, 3.767], [7.231, 1.656, 3.073], [9.924, 0.602, 1.757], [9.675, 3.51, 2.673], [7.279, 7.225, 3.402]], "Ti": [[1.896, 8.531, 5.716], [3.539, 2.352, 1.379], [0.062, 9.906, 3.104], [9.445, 3.596, 8.053], [2.713, 1.142, 4.179], [9.323, 0.482, 8.874], [5.141, 9.442, 5.783], [2.103, 3.636, 9.257], [6.152, 1.659, 4.513], [6.476, 6.524, 4.852], [1.849, 0.643, 9.468], [6.219, 7.263, 7.742]]}}, "structure_relaxed_by_dft": {"cubic_cell_side_angstrom": 10.301, "positions_angstrom": {"Al": [[9.071, 6.589, 9.676], [3.955, 7.417, 3.428], [0.97, 6.169, 4.062], [7.79, 3.96, 0.475], [4.156, 7.637, 0.224], [1.114, 7.827, 8.868], [3.364, 1.097, 7.002], [6.827, 7.932, 0.56], [1.141, 3.954, 2.529], [6.758, 4.054, 6.25], [8.968, 1.879, 2.537], [8.533, 4.736, 3.356], [4.211, 4.315, 4.195], [1.427, 3.591, 6.023], [6.624, 1.731, 7.632], [5.637, 5.052, 1.66], [1.593, 7.179, 1.252], [5.044, 9.938, 8.861], [6.964, 9.023, 3.56], [9.128, 1.401, 5.834], [9.026, 7.514, 2.598], [4.99, 3.875, 9.064]], "Hf": [[3.6, 6.107, 7.017], [9.274, 8.361, 6.357], [6.777, 0.754, 0.798]], "O": [[7.457, 2.193, 5.943], [0.321, 7.292, 5.35], [5.981, 1.077, 9.184], [2.502, 7.924, 9.993], [4.671, 7.002, 8.701], [3.305, 7.607, 1.856], [9.616, 1.148, 4.165], [3.286, 9.915, 5.833], [8.305, 4.53, 7.127], [3.849, 2.958, 10.019], [6.091, 4.296, 0.031], [2.258, 2.518, 3.01], [5.16, 1.04, 6.626], [5.928, 9.139, 7.553], [4.908, 5.926, 3.796], [0.612, 9.611, 9.002], [9.58, 6.082, 3.383], [5.808, 5.609, 6.658], [7.324, 7.17, 9.15], [3.388, 10.216, 8.433], [1.58, 5.7, 2.38], [5.538, 6.712, 1.041], [7.342, 4.68, 2.073], [8.843, 8.929, 3.815], [9.708, 7.482, 8.082], [4.481, 1.054, 3.938], [5.509, 3.387, 4.937], [2.463, 0.859, 0.786], [8.42, 7.237, 0.967], [0.995, 4.423, 4.501], [1.64, 3.663, 0.714], [8.28, 2.133, 8.386], [5.191, 8.581, 3.954], [2.546, 7.17, 4.467], [3.196, 4.63, 5.682], [5.892, 3.33, 7.702], [0.484, 6.71, 10.165], [2.479, 2.095, 8.208], [0.341, 1.823, 9.335], [4.355, 3.982, 2.385], [6.72, 10.138, 4.954], [8.088, 2.279, 0.857], [1.059, 4.335, 7.772], [4.706, 7.59, 6.093], [0.592, 9.646, 6.067], [2.453, 2.067, 5.725], [5.359, 8.987, 10.28], [7.412, 7.597, 6.093], [5.014, 1.394, 1.422], [3.526, 4.795, 8.567], [7.472, 4.957, 4.768], [8.773, 0.042, 7.025], [10.197, 2.631, 6.465], [2.125, 7.511, 7.321], [6.985, 9.32, 1.838], [0.403, 8.186, 2.234], [8.137, 9.995, 9.857], [8.934, 4.744, 9.701], [1.83, 9.892, 3.737], [7.227, 1.621, 3.062], [9.888, 0.569, 1.753], [9.656, 3.502, 2.674], [7.269, 7.208, 3.401]], "Ti": [[1.884, 8.516, 5.693], [3.537, 2.334, 1.382], [0.063, 9.886, 3.119], [9.433, 3.622, 8.032], [2.709, 1.123, 4.163], [9.316, 0.504, 8.855], [5.146, 9.425, 5.794], [2.091, 3.624, 9.252], [6.141, 1.658, 4.506], [6.442, 6.523, 4.848], [1.858, 0.643, 9.452], [6.204, 7.24, 7.742]]}}, "run_times": ["melt and quench on the learned potential PET-MAD-S 1.6 (with VASP's single points, to correct its pressure), 6 runs (100 to 103 atoms): 4,283 to 4,564 s each on 4 vCPUs (Intel Xeon).", "r²SCAN+rVV10 relaxation in VASP, 6 runs (100 to 103 atoms): 285 to 967 s each on 16 vCPUs (AMD EPYC, Intel Xeon).", "r²SCAN response to a field in VASP, 4 runs (100 to 103 atoms): 946 to 1,555 s each on 16 vCPUs (AMD EPYC, Intel Xeon).", "r²SCAN+rVV10 force constants in VASP, 4 runs (100 to 103 atoms): 434 to 680 s each on 16 vCPUs (Intel Xeon).", "r²SCAN+rVV10 elastic constants in VASP, 6 runs (100 to 103 atoms): 912 to 1,249 s each on 16 vCPUs (AMD EPYC, Intel Xeon).", "HSE06 levels in VASP, 4 runs (100 to 103 atoms): 165 to 231 s each on 16 vCPUs (AMD EPYC, Intel Xeon).", "r²SCAN optical spectrum in VASP, 4 runs (100 to 103 atoms): 403 to 657 s each on 16 vCPUs (AMD EPYC, Intel Xeon)."]}